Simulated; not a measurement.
{"step": "CH3CH2C(O)CHCHC* + O* → CH3CHC(O)CHCHC* + OH*", "face": "Rh(211)", "about": "Part of a network of reactions for the thermal atomic layer deposition of Rh on itself. The slab was cut from the crystal at rev-vdW-DF2's lattice (a = 3.811 Å), and is 8.4 Å thick, with its lowest 50% of atoms held. It has (111) terraces three atoms wide, between (100) steps. In rev-vdW-DF2's tests of this slab with Cl, CO and an adatom, a finer k-mesh than the energies' moved an energy of adsorption by up to 0.02 eV (1.3%), a wider cell (where the site was the same) by 0.006 eV (0.4%), and more held layers by 0.03 eV (1.7%), where the percentages are of those energies' mean size. The clean slab has no moment in rev-vdW-DF2, but r²SCAN+rVV10 has a magnetic state that is 2 meV an atom lower, which isn't used.", "method": "Plane-wave PAW DFT in our DFT code. rev-vdW-DF2 made the structures and vibrations, from starts that learned potentials proposed, and r²SCAN+rVV10, optB88-vdW and RPBE are single points on those structures. optB88-vdW is close kin to rev-vdW-DF2, so their agreement shows little, and RPBE has no dispersion, so it binds large fragments too weakly. A star marks what is adsorbed. Each fragment is alone in its cell on a clean face, where a film that grows is crowded and rough. Energies are electronic, with no zero-point energy unless they say so. The slab is Rh72, with its lowest 36 atoms held, in a cell of 1.07 nm² by 27.5 Å, with a dipole correction. Its k-mesh is 2×2 shifted for structures and 3×3 for energies, which are extrapolated from a Gaussian smearing of 0.2 eV. Each energy had a search for lower electronic states. rev-vdW-DF2's also tested for a magnet, and the other methods have spin only where it found one. Wavenumbers are with the slab held still, so by the reduced mass the stretch of a bond to one of its atoms is too low, by up to about half where that atom is much the lighter. Reactants and products are each at their lowest found, and apart, from runs that aren't among those timed here. Atoms count as bonded within 1.22 times the sum of their covalent radii plus 0.1 Å, and hollows of different stacking aren't told apart.", "search": "The learned potential PET-MAD began 18 scans and 40 guesses with the bonds half made, and refined the lowest, which it also tried at 24 other places. Another learned potential climbed from 32 copies of the lowest tops. DFT tried 4 of the lowest paths, and a lower one may exist. Moves between sites and conformers are taken to be faster than the step. One calculator jumped between all these structures, which is the likely cause of any warning on its trajectory's energy.", "known_errors": ["Against 15 barriers of small molecules on Ru, Rh, Ir and NiAl, derived from measurements (three are those of functionals that match molecular beams, one of them RPBE), the mean absolute error was 0.41 eV (46% of the mean size) in rev-vdW-DF2, 0.50 (55%) in r²SCAN+rVV10, 0.35 (39%) in optB88-vdW and 0.16 (18%) in RPBE. On average rev-vdW-DF2 put the 7 from the gas 0.56 eV (77%) too low, the 5 splittings on the surface 0.29 eV (31%) too low and the 3 recombinations 0.28 eV (22%) too high. In rev-vdW-DF2, 29 differences between them of over 0.2 eV (0.87 on average) were 58% off, and 86% had the right sign. So rev-vdW-DF2 missed our pass mark (0.2 eV and 25%, with differences under 50% off and 85% right in sign). RPBE met it. Trends between faces are barely tested. No measured case had a halogen, a precursor or a large ligand, or was on Mo or a silicide.", "A random 162 steps were searched again on PET-MAD alone, about three times as hard and from another seed. In rev-vdW-DF2 its top was over 0.1 eV lower (about 14% of a typical barrier) in 24, and that much higher in 11. Only 10 of the lower ones were converged saddles that lead to the products, and those were at most 0.5 eV lower.", "As a test of the program alone, VASP made r²SCAN+rVV10 single points on the same structures for 1099 steps of smaller fragments without spin. Its barriers differed from our DFT code's by a mean 0.004 eV (0.6% of their mean size), and by at most 0.03."], "outcome": "The top is a saddle that was converged on DFT's forces, with a negative curvature along its mode. DFT relaxations from its two sides gave the structures before and after it. Those could stop at 0.05 eV/Å, so either may be a shelf and no true minimum.", "top_above_the_reactants_eV": {"rev-vdW-DF2": 1.05, "r²SCAN+rVV10": 1.12, "optB88-vdW": 1.12, "RPBE": 0.96, "range": "0.16 eV, 15% of their mean size (0.07 eV without RPBE)"}, "reaction_energy_eV": {"rev-vdW-DF2": -0.29, "r²SCAN+rVV10": -0.41, "optB88-vdW": -0.19, "RPBE": -0.16, "range": "0.25 eV, 95% of their mean size (0.22 eV without RPBE)", "signs": "agree"}, "rates": {"about": "By transition-state theory, at kT/h over the highest in free energy of the top and the two sides, with no tunnelling, diffusion or count of equivalent paths. Where two fragments meet, a constant is per site, and is to be multiplied by both coverages. The adsorbate's atoms vibrate harmonically on a rigid slab, with imaginary modes and those under 50 cm⁻¹ raised to that, which understates the entropy of what is loosely bound.", "°C": [200, 300, 400], "forward": {"rev-vdW-DF2_zero_point_change_to_the_top_eV": -0.18, "rev-vdW-DF2_prefactor_over_the_top_at_300_°C_per_s": "1.2e+13", "log10_rate_constant_per_s": {"rev-vdW-DF2": [3.7, 5.4, 6.6], "r²SCAN+rVV10": [3.0, 4.8, 6.1], "optB88-vdW": [3.0, 4.8, 6.1], "RPBE": [4.6, 6.2, 7.3], "range": [1.6, 1.4, 1.2], "range_without_RPBE": [0.7, 0.6, 0.5]}}, "backward": {"rev-vdW-DF2_zero_point_change_to_the_top_eV": -0.11, "rev-vdW-DF2_prefactor_over_the_top_at_300_°C_per_s": "4.7e+12", "log10_rate_constant_per_s": {"rev-vdW-DF2": [-0.5, 1.8, 3.5], "r²SCAN+rVV10": [-2.5, 0.1, 2.0], "optB88-vdW": [-0.1, 2.2, 3.7], "RPBE": [1.8, 3.7, 5.1], "range": [4.3, 3.6, 3.1], "range_without_RPBE": [2.4, 2.1, 1.7]}}}, "in_rev-vdW-DF2": {"apart": {"CH3CH2C(O)CHCHC*": "C to 3 Rh; C to 1 Rh (×3); O to 2 Rh", "O*": "O to 2 Rh", "CH3CHC(O)CHCHC*": "C to 4 Rh; C to 1 Rh (×4); O to 1 Rh", "OH*": "O to 2 Rh"}, "along_the_path": {"before": {"eV_against_the_top_on_the_structures_mesh": -0.78, "parting_C8–H9_Å": 1.11, "forming_H9–O15_Å": 2.87, "bonded": "C to 4 Rh; C to 1 Rh (×2); O to 1 Rh; O to 2 Rh"}, "top": {"eV_against_the_top_on_the_structures_mesh": 0.0, "parting_C8–H9_Å": 1.45, "forming_H9–O15_Å": 1.21, "bonded": "C to 4 Rh; C to 1 Rh (×2); O to 1 Rh; O to 2 Rh"}, "after": {"eV_against_the_top_on_the_structures_mesh": -0.47, "parting_C8–H9_Å": 2.99, "forming_H9–O15_Å": 0.98, "bonded": "C to 4 Rh; C to 1 Rh (×2); O to 1 Rh; O to 2 Rh"}}, "at_the_top": {"bonds_to_the_slab_Å": {"C1–Rh(s)": [2.11, 2.14, 2.14, 2.16], "C2–Rh(s)": [2.31], "C4–Rh(s)": [2.15], "O7–Rh(s)": [2.07], "O15–Rh(s)": [1.97, 2.04]}, "own_bonds_Å": {"C1–C2": 1.47, "C2–C4": 1.43, "C4–C6": 1.49, "C6–O7": 1.31, "C6–C8": 1.42, "C8–C11": 1.52, "H9–O15": 1.21}, "bader_charge_e": -1.27, "bader_charges_e": {"C1": -0.39, "C2": -0.06, "C4": -0.1, "C6": 0.69, "O7": -1.04, "C8": -0.13, "C11": 0.05, "O15": -0.89}, "work_function_eV": {"clean": 5.15, "with_it": 4.92}, "d_band_centre_of_the_bonded_atoms_when_clean_eV": -1.7, "largest_move_of_a_slab_atom_Å": 0.15, "wavenumbers_cm-1": "1298i 83 97 130 145 158 181 218 270 304 332 355 385 416 451 490 524 557 625 694 789 807 840 861 1017 1025 1048 1058 1129 1155 1176 1211 1257 1322 1365 1382 1422 1435 1467 2929 2940 2996 3003 3022 3038", "structure_Å": "C1 0.00 0.00 0.21; C2 0.99 0.69 1.04; H3 1.79 0.07 1.46; C4 0.96 2.06 1.43; H5 0.00 2.60 1.41; C6 2.00 2.75 2.24; O7 2.11 4.03 2.03; C8 2.87 2.09 3.13; H9 3.99 1.85 2.24; H10 2.56 1.08 3.43; C11 3.62 2.90 4.18; H12 4.03 3.82 3.74; H13 2.95 3.19 5.01; H14 4.45 2.32 4.60; O15 4.94 2.02 1.53; Rh(s) -0.71 1.30 -1.36; Rh(s) 1.36 -0.40 -1.39; Rh(s) -0.05 -2.10 0.02; Rh(s) -2.10 -0.40 0.05; Rh(s) 1.73 2.16 -0.58; Rh(s) 2.03 4.70 0.08; Rh(s) 4.23 3.03 0.00; Rh(s) 6.17 1.21 0.11"}}, "run_times": ["a search for a fragment's poses with the learned potential PET-MAD (86 atoms): 897 s on 16 vCPUs (AMD EPYC).", "a search for a step's saddles with the learned potential PET-MAD (87 atoms): 2,815 s on 16 vCPUs (Intel Xeon).", "rev-vdW-DF2 search for a saddle and its ends in our DFT code, with the learned potential PET-MAD choosing the steps, 2 runs (87 atoms): 450 to 1,045 s each on 16 vCPUs (AMD EPYC).", "rev-vdW-DF2 relaxation of a slab in our DFT code (72 atoms): 34 s on 16 vCPUs (AMD EPYC).", "rev-vdW-DF2 single point on a slab in our DFT code, with a search for lower electronic states, 3 runs (72 to 87 atoms): 21 to 489 s each on 16 vCPUs (AMD EPYC).", "r²SCAN+rVV10 single point on a slab in our DFT code, with a search for lower electronic states, 2 runs (72 to 87 atoms): 139 to 670 s each on 16 vCPUs (AMD EPYC, Intel Xeon).", "optB88-vdW single point on a slab in our DFT code, with a search for lower electronic states, 2 runs (72 to 87 atoms): 38 to 71 s each on 16 vCPUs (AMD EPYC).", "RPBE single point on a slab in our DFT code, with a search for lower electronic states, 2 runs (72 to 87 atoms): 29 to 80 s each on 16 vCPUs (AMD EPYC).", "searches for saddles and their ends with a learned potential, and not DFT (87 atoms): 33 s on one shared H100.", "rev-vdW-DF2 force constants of an adsorbate by finite differences in our DFT code, 3 runs (87 atoms): 571 to 657 s each on 16 vCPUs (AMD EPYC)."]}